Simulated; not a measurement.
{"material": "amorphous SiO₂/largely crystalline HfO₂ with an oxide layer of 75% Lu and 25% La", "family": "dipole layers between amorphous silica and largely crystalline hafnia", "design": {"dopant": "La", "codopant": "Lu", "share": 75}, "added_cations_1e14_per_cm2": {"La": 1.81, "Lu": 5.44}, "method": "Learned potentials made this structure. NEP89 quenched the two films, and PET-MAD relaxed them, and then, with every mass set to 25 u, melted the middle of the stack at 5000 K, held it at 3200 K for 4.5 ps, cooled it to 1400 K in 9 ps and then to 100 K, and relaxed it. r²SCAN at 500 eV (PAW, Γ point, dipole correction) then relaxed it for up to 12 steps, towards 0.12 eV/Å. Atoms tagged 0 stayed where the potentials put them, and those tagged 2 moved as one body. The undoped stacks' and crystalline oxides' values were calculated beforehand in the DFT code, with the same PAW files. A threshold shift is the vacuum step of a blank, which is the same stack with a layer of HfO₂, less this stack's.", "check_against_measurements": "This method missed its check: for six elements, differences between mean shifts were 0.32 V off, where 0.25 was allowed and predicting no change gives 0.44. That supports a large change's direction, and not its size. The other quantities are unchecked. No measured shift was compared for Lu.", "limits": "There is no silicon channel, gate metal or fixed charge, and the layer was put at the interface by hand. The potentials have no explicit long-range electrostatics. PET-MAD's energies favour large dipoles more than r²SCAN's do, so it probably exaggerates differences between layers. The slab's free faces can set its gap. The melt's height is fixed by an assumed volume for each oxide, which the added thickness mostly repeats.", "note": "This is one small glass. Its step scatters from glass to glass by 0.6 to 1.2 V, depending on the layer, so only the mean of many is a prediction. A state's shares are as the DFT code divides it among the atoms, and another division would give other shares.", "zero_of_the_shifts": "The blank only adds HfO₂ to HfO₂, which should shift nothing, yet its vacuum step lies 0.26 ± 0.05 V from that of the stack with no layer, for an unknown cause. So the zero of these shifts is unsure by about that much, and those from the blank were mostly more negative than the measured ones.", "threshold_shift_of_all_cells_V": {"mean": -0.294, "standard_error": 0.073, "cells": 128, "mean_from_the_stack_with_no_layer": -0.029}, "r2SCAN": {"vacuum_step_hafnia_less_silica_eV": -1.589, "slab_gap_eV": 3.721, "highest_filled_state_shares": {"O": 0.93, "Si": 0.0, "Hf": 0.04, "Lu": 0.03, "La": 0.0}, "lowest_empty_state_shares": {"O": 0.39, "Si": 0.0, "Hf": 0.61, "Lu": 0.01, "La": 0.0}, "threshold_shift_V": 0.294, "largest_force_left_eV_per_angstrom": 0.256, "dopants": {"La": {"effective_coordination_number": 5.46, "oxygen_bond_angstrom": 2.424, "share_of_its_oxygens_on_Si": 0.3, "share_of_its_oxygens_on_Hf": 0.6}, "Lu": {"effective_coordination_number": 5.0, "oxygen_bond_angstrom": 2.182, "share_of_its_oxygens_on_Si": 0.19, "share_of_its_oxygens_on_Hf": 0.85}}, "Si_O_Si_bridges": 44, "oxygens_on_one_Si": 8, "O_O_bonds": 0}, "structure_from_the_learned_potentials": {"cell_angstrom": [10.5, 10.5, 29.0], "elements": "O O Si O O O O Si O O O Si O O O Si O Si Si O O O O O O O Si O Si Si O O O Si O O Si O Si O Si O O O O Si O O Si O Si O O O O Si O O Si O O Si Si O O Si Si O Si Si O O O O Hf O O O O O O O O O Hf Hf O Hf Hf O O Hf O Hf O O O Hf O Hf Hf O O O O O O Hf Hf O O O Hf Hf O O Hf O Hf O O Hf O O O Hf O O O O Hf Hf O Hf O O O Hf O O O O Hf Hf Lu Lu O O Lu Lu O O O O O Lu O Lu O La O O La O", "tags": "10001001100001100100101100100110101011111001100111110011100001001111001122121112221222121112211211212121222122111212121122221221111222112111212111111111111111111111", "positions_angstrom": [[6.47, 9.112, 9.858], [10.329, 9.98, 5.392], [3.38, 1.358, 6.095], [6.757, 5.049, 8.289], [0.737, 9.12, 9.847], [6.169, 8.656, 5.592], [4.841, 9.188, 7.774], [1.206, 9.209, 13.967], [8.173, 5.778, 12.332], [3.032, 5.545, 5.167], [8.821, 7.913, 5.468], [7.364, 7.682, 6.135], [7.902, 3.769, 6.32], [8.173, 7.288, 10.148], [3.27, 1.883, 10.398], [0.332, 0.782, 6.21], [10.494, 8.426, 7.5], [4.216, 2.043, 9.098], [10.331, 9.633, 8.59], [9.469, 2.91, 8.316], [9.19, 4.931, 10.133], [4.723, 3.605, 8.916], [4.75, 6.185, 9.946], [5.28, 0.813, 9.348], [10.488, 4.592, 6.612], [1.016, 7.548, 5.201], [10.102, 3.724, 9.584], [3.54, 8.05, 5.829], [9.413, 3.357, 6.756], [3.962, 7.38, 10.795], [10.331, 2.668, 10.768], [0.295, 0.471, 7.814], [4.342, 2.697, 12.681], [10.304, 8.426, 5.87], [4.43, 7.521, 12.377], [1.853, 0.997, 5.775], [1.057, 8.089, 11.058], [8.468, 0.689, 15.553], [3.622, 1.476, 11.95], [9.268, 0.704, 12.243], [1.322, 1.711, 13.911], [9.912, 2.078, 5.888], [6.963, 6.157, 5.832], [6.367, 4.416, 10.952], [0.945, 4.501, 9.084], [3.625, 4.202, 5.933], [1.872, 6.428, 7.332], [2.156, 1.219, 12.637], [7.754, 8.474, 9.177], [2.344, 7.107, 10.844], [5.653, 4.832, 9.542], [1.375, 7.053, 16.608], [3.558, 1.579, 7.702], [3.666, 2.724, 5.244], [4.467, 0.104, 12.196], [5.103, 9.698, 9.277], [10.157, 5.408, 15.217], [4.324, 0.111, 5.628], [2.386, 6.914, 5.849], [5.187, 4.408, 6.301], [7.48, 7.823, 7.735], [9.007, 6.26, 11.029], [4.714, 9.126, 6.173], [2.556, 3.998, 7.157], [10.365, 7.043, 11.417], [9.575, 2.254, 12.148], [7.221, 4.422, 12.364], [1.295, 9.027, 12.367], [6.7, 4.818, 6.678], [1.29, 4.928, 7.568], [8.238, 3.144, 12.365], [8.806, 9.7, 9.07], [6.395, 5.772, 23.769], [1.145, 8.526, 22.008], [2.313, 3.175, 18.82], [1.136, 5.798, 21.817], [9.693, 9.097, 16.996], [1.36, 10.233, 17.757], [4.93, 0.468, 17.731], [4.649, 8.528, 21.996], [4.647, 0.553, 21.811], [6.395, 0.522, 23.764], [0.546, 1.929, 18.775], [2.892, 5.773, 23.763], [9.898, 9.646, 22.306], [8.143, 1.809, 23.401], [6.052, 2.103, 19.642], [8.144, 7.058, 23.398], [4.595, 0.403, 19.61], [2.77, 4.558, 20.161], [2.178, 2.458, 15.031], [4.645, 1.811, 23.395], [4.644, 3.276, 22.006], [6.565, 0.537, 16.508], [6.279, 4.724, 20.128], [9.895, 8.211, 23.833], [5.334, 5.548, 17.672], [8.146, 5.55, 19.57], [6.393, 8.213, 23.82], [5.832, 3.683, 18.225], [4.644, 7.063, 23.39], [5.202, 7.765, 15.128], [6.392, 2.963, 23.83], [5.499, 0.353, 14.877], [1.141, 3.274, 22.005], [9.892, 5.769, 23.769], [8.151, 8.523, 22.008], [9.986, 7.303, 16.062], [9.89, 4.393, 22.298], [9.891, 2.961, 23.826], [8.034, 6.604, 16.396], [9.745, 6.926, 19.04], [6.155, 7.362, 16.903], [2.891, 4.394, 22.298], [6.991, 9.166, 17.123], [2.898, 8.212, 23.819], [5.276, 9.371, 13.518], [9.898, 0.52, 23.777], [10.098, 0.829, 16.949], [6.399, 2.664, 16.533], [2.892, 2.962, 23.825], [2.898, 9.645, 22.294], [8.15, 0.547, 21.82], [4.646, 5.798, 21.813], [9.863, 9.974, 20.139], [1.143, 1.809, 23.397], [2.899, 0.521, 23.762], [4.592, 8.041, 18.067], [3.148, 5.012, 14.953], [6.602, 10.092, 20.1], [7.763, 1.241, 19.955], [6.395, 4.394, 22.3], [8.141, 3.27, 22.006], [1.142, 7.06, 23.397], [2.476, 7.089, 19.363], [9.868, 4.579, 20.246], [8.142, 5.797, 21.816], [1.238, 0.309, 19.685], [2.974, 1.609, 19.861], [2.983, 9.659, 20.081], [1.14, 0.551, 21.816], [10.238, 2.676, 16.266], [6.401, 9.646, 22.295], [0.929, 5.881, 19.599], [8.5, 8.786, 18.739], [1.316, 4.367, 15.881], [3.997, 8.856, 10.113], [0.077, 2.64, 13.414], [2.551, 8.414, 17.703], [4.637, 6.48, 19.58], [3.864, 3.26, 17.655], [7.866, 4.224, 18.1], [7.098, 9.134, 13.176], [10.312, 8.407, 14.363], [0.718, 0.237, 14.504], [8.8, 10.02, 13.827], [6.513, 4.366, 13.819], [3.557, 6.873, 14.251], [7.009, 7.186, 19.101], [4.553, 3.11, 14.82], [2.576, 8.738, 14.639], [1.165, 4.657, 18.014], [8.352, 4.093, 15.685], [8.401, 0.806, 18.172]]}, "structure_after_r2SCAN": {"cell_angstrom": [10.5, 10.5, 29.0], "elements": "O O Si O O O O Si O O O Si O O O Si O Si Si O O O O O O O Si O Si Si O O O Si O O Si O Si O Si O O O O Si O O Si O Si O O O O Si O O Si O O Si Si O O Si Si O Si Si O O O O Hf O O O O O O O O O Hf Hf O Hf Hf O O Hf O Hf O O O Hf O Hf Hf O O O O O O Hf Hf O O O Hf Hf O O Hf O Hf O O Hf O O O Hf O O O O Hf Hf O Hf O O O Hf O O O O Hf Hf Lu Lu O O Lu Lu O O O O O Lu O Lu O La O O La O", "tags": "10001001100001100100101100100110101011111001100111110011100001001111001122121112221222121112211211212121222122111212121122221221111222112111212111111111111111111111", "positions_angstrom": [[6.425, 9.102, 9.865], [10.329, 9.98, 5.392], [3.38, 1.358, 6.095], [6.757, 5.049, 8.289], [0.669, 9.117, 9.922], [6.169, 8.656, 5.592], [4.841, 9.188, 7.774], [0.97, 9.099, 14.026], [8.105, 5.822, 12.263], [3.032, 5.545, 5.167], [8.821, 7.913, 5.468], [7.364, 7.682, 6.135], [7.902, 3.769, 6.32], [8.247, 7.388, 10.134], [3.19, 1.854, 10.312], [0.332, 0.782, 6.21], [10.494, 8.426, 7.5], [4.21, 2.052, 9.082], [10.331, 9.633, 8.59], [9.469, 2.91, 8.316], [9.139, 4.972, 10.067], [4.723, 3.605, 8.916], [4.71, 6.201, 9.752], [5.292, 0.838, 9.327], [10.488, 4.592, 6.612], [1.016, 7.548, 5.201], [10.075, 3.767, 9.558], [3.54, 8.05, 5.829], [9.413, 3.357, 6.756], [3.914, 7.374, 10.583], [10.284, 2.72, 10.738], [0.295, 0.471, 7.814], [4.266, 2.591, 12.576], [10.304, 8.426, 5.87], [4.428, 7.51, 12.129], [1.853, 0.997, 5.775], [1.053, 8.013, 11.05], [8.205, 0.911, 15.262], [3.571, 1.37, 11.834], [9.167, 0.744, 12.132], [1.272, 1.609, 13.756], [9.912, 2.078, 5.888], [6.963, 6.157, 5.832], [6.309, 4.452, 10.897], [0.934, 4.527, 9.084], [3.625, 4.202, 5.933], [1.872, 6.428, 7.332], [2.118, 1.035, 12.528], [7.732, 8.524, 9.159], [2.312, 7.043, 10.7], [5.628, 4.847, 9.481], [0.836, 7.064, 16.929], [3.558, 1.579, 7.702], [3.666, 2.724, 5.244], [4.445, 0.013, 11.923], [5.076, 9.728, 9.264], [9.888, 5.52, 15.035], [4.324, 0.111, 5.628], [2.386, 6.914, 5.849], [5.187, 4.408, 6.301], [7.48, 7.823, 7.735], [8.986, 6.285, 10.995], [4.714, 9.126, 6.173], [2.556, 3.998, 7.157], [10.385, 6.964, 11.434], [9.504, 2.287, 12.084], [7.158, 4.48, 12.286], [1.472, 8.714, 12.502], [6.7, 4.818, 6.678], [1.29, 4.928, 7.568], [8.2, 3.213, 12.378], [8.783, 9.747, 9.005], [6.14, 5.927, 23.354], [0.89, 8.681, 21.594], [2.068, 3.263, 18.474], [0.882, 5.953, 21.402], [9.315, 9.268, 16.646], [1.081, 10.325, 17.39], [4.625, 0.574, 17.324], [4.394, 8.683, 21.582], [4.392, 0.708, 21.397], [6.14, 0.677, 23.35], [0.224, 1.999, 18.458], [2.638, 5.928, 23.348], [9.643, 9.801, 21.891], [7.888, 1.964, 22.987], [5.716, 2.204, 19.295], [7.889, 7.213, 22.984], [4.338, 0.461, 19.199], [2.547, 4.676, 19.734], [2.103, 2.386, 14.869], [4.39, 1.966, 22.981], [4.389, 3.432, 21.592], [6.322, 0.626, 16.185], [5.995, 4.834, 19.755], [9.64, 8.366, 23.419], [5.059, 5.634, 17.301], [7.864, 5.682, 19.181], [6.138, 8.368, 23.406], [5.535, 3.783, 17.92], [4.39, 7.218, 22.976], [4.911, 7.801, 14.761], [6.138, 3.118, 23.415], [5.434, 0.266, 14.516], [0.886, 3.429, 21.591], [9.637, 5.924, 23.354], [7.896, 8.678, 21.594], [9.575, 7.312, 16.039], [9.635, 4.548, 21.884], [9.636, 3.116, 23.412], [7.677, 6.595, 16.201], [9.323, 7.052, 18.477], [5.832, 7.446, 16.567], [2.636, 4.549, 21.884], [6.698, 9.243, 16.757], [2.643, 8.367, 23.405], [5.326, 9.26, 13.203], [9.643, 0.675, 23.363], [9.836, 0.905, 16.697], [6.105, 2.756, 16.225], [2.637, 3.117, 23.411], [2.643, 9.8, 21.88], [7.895, 0.702, 21.406], [4.391, 5.953, 21.398], [9.612, 10.053, 19.753], [0.888, 1.964, 22.983], [2.644, 0.676, 23.348], [4.335, 8.172, 17.726], [2.787, 5.175, 14.55], [6.367, 10.244, 19.704], [7.481, 1.478, 19.584], [6.14, 4.549, 21.886], [7.886, 3.424, 21.591], [0.887, 7.215, 22.983], [2.279, 7.211, 19.104], [9.641, 4.828, 19.819], [7.887, 5.952, 21.402], [0.979, 0.392, 19.318], [2.715, 1.678, 19.464], [2.722, 9.746, 19.673], [0.885, 0.706, 21.402], [10.041, 2.715, 15.932], [6.146, 9.801, 21.88], [0.667, 6.083, 18.927], [8.091, 8.963, 18.456], [1.014, 4.311, 15.472], [3.885, 8.865, 9.961], [0.095, 2.629, 13.276], [2.3, 8.546, 17.357], [4.371, 6.596, 19.245], [3.598, 3.365, 17.285], [7.604, 4.17, 17.861], [7.14, 8.987, 12.915], [10.046, 8.363, 14.239], [0.561, 0.19, 14.358], [8.655, 10.054, 13.713], [6.365, 4.45, 13.684], [3.192, 7.017, 13.851], [6.659, 7.318, 18.817], [4.334, 3.345, 14.623], [2.159, 8.579, 14.967], [0.89, 4.622, 17.578], [8.113, 4.055, 15.453], [8.07, 0.922, 17.839]]}, "run_times": ["melt and quench of 2 cells with the learned potential PET-MAD, 64 runs (164 atoms): 2,063 to 4,478 s each on 4 vCPUs (AMD EPYC, Intel Xeon).", "r²SCAN relaxation, 128 runs (164 atoms): 134 to 1,118 s each on 16 vCPUs (AMD EPYC, Intel Xeon).", "HSE06 single point, 4 runs (164 atoms): 460 to 933 s each on 16 vCPUs (AMD EPYC, Intel Xeon)."]}